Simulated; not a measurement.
{"conductor": "Ir (fcc)", "boundary": "Σ3 (111)[1-10] symmetric tilt boundary (the coherent twin)", "disorientation_deg": 60.0, "guest": "C", "series": ["The resistance that guests add to the Σ3 (111)[1-10] symmetric tilt boundary of Ir (fcc)", "The resistance that C adds to conductors' grain boundaries"], "method": "Landauer transmission at zero bias between two semi-infinite perfect crystals, from plane-wave PAW DFT in our DFT code, in r²SCAN, PBEsol, LAK (the meta-GGA of Lebeda, Aschebrock and Kümmel) and PBEsol+SOC (with spin–orbit coupling), all on one structure. The junction's potential comes from a slab of 67 atoms, with about 15 Å or more of each crystal, k-points that span 38 Å or more, a Gaussian smearing of 0.1 eV and no search for lower electronic states. Each crystal's potential comes from a bulk run of its own. The plane waves fade out smoothly around 570 eV in r²SCAN, 390 eV in PBEsol, 570 eV in LAK and 390 eV in PBEsol+SOC. The conductance per area, G, is averaged over the electrons' energies at 300 K, with the atoms at rest, and is summed over 1,336 inequivalent k-points in r²SCAN, which the program refined. With G₁ and G₂ the perfect crystals' ballistic conductances, the specific resistance is 1/G − (1/G₁ + 1/G₂)/2, a formula that takes the arriving electrons' directions to be randomised. 1 fΩ m² is 10⁻¹⁵ Ω m². Those sizes and methods are of the cell with 5.21 guests per nm². The clean boundary has the same cutoffs, in its own repeat.", "structure_found_by": "The clean boundary is flat, ordered and at 0 K. 3,887 trials on interatomic potentials, ranked by the learned potential PET-MAD, proposed its forms. r²SCAN relaxed the best in a periodic bicrystal, whose boundaries are about 13 Å apart, and this is the lowest that ended soundly, or the simplest that ties with it. It was then set between two perfect crystals at r²SCAN's lattice, which were held at the offset of that bicrystal's grains, and r²SCAN relaxed the 20 Å between them again, in a slab with about 7 Å or more of each. At 1.3 guests per nm², a learned potential proposed the guest's sites, r²SCAN relaxed 6 of them, and the lowest sound one was taken. Each denser cell starts from that site in a smaller repeat, with no new search, so it needn't be the lowest form at its coverage, and whether it would form wasn't calculated. Every cell was relaxed as a bicrystal with guests at one of its two boundaries, whose grains could part and slide, and then between perfect crystals as the clean one was. The guests are an ordered array, and not a random one. The dilute guest had no moment over 0.1 μB, so no cell has spin.", "tests": "On 15 ordered grain boundaries in 11 conductors, 25 Å of each crystal in the slab changed the resistance by at most 0.5%. Relaxing a region about 10 Å thicker around each of those boundaries changed its resistance by at most 2%. As a second code, SIESTA with TBtrans repeated 200 of our smaller ordered boundaries in PBEsol, on the same structures and by the same formula. Of those, 95 had a guest, and 183 were drawn at random. It gave no result on 2 more. Our DFT code's whole resistance differed from SIESTA's by a median 1.3%, and by at most 20%. In seven null tests, in which the guest was the host's own atom in a shaken supercell, the resistance came within 1.5% of the clean boundary's, and our margin for a real change is twice that. Without the refined run, what the guests add in the main method moved by a median 0.2% of the clean boundary's resistance, and by at most 3%, in 51 cells of 19 cases. A null test at copper's coherent twin was then 3.6% off, so without that run the margin is 7% at a boundary that reflects under a tenth.", "lab_check": "We found no usable measurement of what a known amount of an impurity adds to a boundary's resistance. On elemental metals' clean boundaries this method missed its lab check, as in earlier studies, since real polycrystals resisted up to several times as much.", "the_dilute_site": {"about": "In r²SCAN, PBEsol and RPBE, on r²SCAN's structures, scaled to each method's lattice, at a fixed length and at 0 K. A negative energy favours the boundary over the guest's lowest site in the bulk. In 20 tests, twice the area moved such an energy by about 0.04 eV on average (3 to 6% of the mean size), and by 0.2 eV at most. The lab check above isn't of these energies.", "sort": "an added atom", "distance_from_the_boundary's_plane_A": 3.32, "segregation_energy_eV": {"r²SCAN": 0.02, "PBEsol": 0.01, "RPBE": 0.01}}, "by_coverage": [{"guests_per_nm2": 1.3, "guests'_spacing_along_their_rows_and_between_those_A": [9.4, 8.2], "doubts": ["Some of these results are doubtful; see the notes after them."], "results": {"r²SCAN": {"specific_resistance_fOhm_m2": 0.133, "conductance_per_fOhm_m2": 1.512, "perfect_crystal's_ballistic_conductance_per_fOhm_m2": 1.89, "percent_of_channels_reflected": 20.1, "program's_estimate_of_the_k_sum's_error_in_the_conductance_percent": 0.8}, "PBEsol": {"specific_resistance_fOhm_m2": 0.133, "conductance_per_fOhm_m2": 1.527, "perfect_crystal's_ballistic_conductance_per_fOhm_m2": 1.92, "percent_of_channels_reflected": 20.3, "program's_estimate_of_the_k_sum's_error_in_the_conductance_percent": 0.8}, "LAK": {"specific_resistance_fOhm_m2": 0.136, "conductance_per_fOhm_m2": 1.484, "perfect_crystal's_ballistic_conductance_per_fOhm_m2": 1.86, "percent_of_channels_reflected": 20.2, "program's_estimate_of_the_k_sum's_error_in_the_conductance_percent": 0.7}, "PBEsol+SOC": {"specific_resistance_fOhm_m2": 0.177, "conductance_per_fOhm_m2": 1.373, "perfect_crystal's_ballistic_conductance_per_fOhm_m2": 1.81, "percent_of_channels_reflected": 24.3, "program's_estimate_of_the_k_sum's_error_in_the_conductance_percent": 0.9}}, "clean_boundary's_specific_resistance_fOhm_m2": {"r²SCAN": 0.0979, "PBEsol": 0.0965, "LAK": 0.0996, "PBEsol+SOC": 0.138}, "added_resistance_fOhm_m2": {"r²SCAN": 0.0352, "PBEsol": 0.0364, "LAK": 0.0368, "PBEsol+SOC": 0.039}, "added_as_percent_of_the_clean": {"r²SCAN": 36, "PBEsol": 38, "LAK": 37, "PBEsol+SOC": 29}, "agreement": "All 4 methods with a value have it raise the resistance, by 29% to 38%.", "in_r²SCAN": {"guest's_neighbours_within_1.25_times_its_shortest_bonds_A": {"Ir": [2.03, 2.03, 2.03, 2.03, 2.03, 2.03]}, "widening_over_the_clean_boundary_A": 0.06, "grains'_slide_from_the_start_A": 0.0, "largest_change_in_a_distance_under_3.5_A_from_the_start_A": 0.02, "guest's_Bader_charge_e": -0.67}, "notes_on_the_results": {"doubts": ["In r²SCAN and PBEsol and LAK and PBEsol+SOC this cell or the clean one lacks the second, refined self-consistent run, so their difference is less sure."]}}, {"guests_per_nm2": 3.12, "guests'_spacing_along_their_rows_and_between_those_A": [4.7, 6.8], "doubts": ["Some of these results are doubtful; see the notes after them."], "results": {"r²SCAN": {"specific_resistance_fOhm_m2": 0.193, "conductance_per_fOhm_m2": 1.388, "perfect_crystal's_ballistic_conductance_per_fOhm_m2": 1.89, "percent_of_channels_reflected": 26.7, "program's_estimate_of_the_k_sum's_error_in_the_conductance_percent": 0.9}, "PBEsol": {"specific_resistance_fOhm_m2": 0.192, "conductance_per_fOhm_m2": 1.401, "perfect_crystal's_ballistic_conductance_per_fOhm_m2": 1.91, "percent_of_channels_reflected": 26.8, "program's_estimate_of_the_k_sum's_error_in_the_conductance_percent": 0.9}, "LAK": {"specific_resistance_fOhm_m2": 0.197, "conductance_per_fOhm_m2": 1.361, "perfect_crystal's_ballistic_conductance_per_fOhm_m2": 1.86, "percent_of_channels_reflected": 26.8, "program's_estimate_of_the_k_sum's_error_in_the_conductance_percent": 0.9}, "PBEsol+SOC": {"specific_resistance_fOhm_m2": 0.243, "conductance_per_fOhm_m2": 1.258, "perfect_crystal's_ballistic_conductance_per_fOhm_m2": 1.81, "percent_of_channels_reflected": 30.6, "program's_estimate_of_the_k_sum's_error_in_the_conductance_percent": 1.0}}, "clean_boundary's_specific_resistance_fOhm_m2": {"r²SCAN": 0.0979, "PBEsol": 0.0965, "LAK": 0.0996, "PBEsol+SOC": 0.138}, "added_resistance_fOhm_m2": {"r²SCAN": 0.0947, "PBEsol": 0.0952, "LAK": 0.0977, "PBEsol+SOC": 0.106}, "added_as_percent_of_the_clean": {"r²SCAN": 97, "PBEsol": 99, "LAK": 98, "PBEsol+SOC": 77}, "agreement": "All 4 methods with a value have it raise the resistance, by 77% to 99%.", "in_r²SCAN": {"guest's_neighbours_within_1.25_times_its_shortest_bonds_A": {"Ir": [2.02, 2.03, 2.03, 2.03, 2.04, 2.04]}, "widening_over_the_clean_boundary_A": 0.15, "grains'_slide_from_the_start_A": 0.0, "largest_change_in_a_distance_under_3.5_A_from_the_start_A": 0.22, "guest's_Bader_charge_e": -0.66}, "notes_on_the_results": {"doubts": ["In r²SCAN and PBEsol and LAK and PBEsol+SOC this cell or the clean one lacks the second, refined self-consistent run, so their difference is less sure."]}}, {"guests_per_nm2": 5.21, "guests'_spacing_along_their_rows_and_between_those_A": [4.7, 4.1], "doubts": ["Some of these results are doubtful; see the notes after them."], "results": {"r²SCAN": {"specific_resistance_fOhm_m2": 0.265, "conductance_per_fOhm_m2": 1.261, "perfect_crystal's_ballistic_conductance_per_fOhm_m2": 1.89, "percent_of_channels_reflected": 33.4, "program's_estimate_of_the_k_sum's_error_in_the_conductance_percent": 0.7}, "PBEsol": {"specific_resistance_fOhm_m2": 0.258, "conductance_per_fOhm_m2": 1.282, "perfect_crystal's_ballistic_conductance_per_fOhm_m2": 1.92, "percent_of_channels_reflected": 33.1, "program's_estimate_of_the_k_sum's_error_in_the_conductance_percent": 0.7}, "LAK": {"specific_resistance_fOhm_m2": 0.279, "conductance_per_fOhm_m2": 1.223, "perfect_crystal's_ballistic_conductance_per_fOhm_m2": 1.86, "percent_of_channels_reflected": 34.2, "program's_estimate_of_the_k_sum's_error_in_the_conductance_percent": 1.0}, "PBEsol+SOC": {"specific_resistance_fOhm_m2": 0.325, "conductance_per_fOhm_m2": 1.141, "perfect_crystal's_ballistic_conductance_per_fOhm_m2": 1.81, "percent_of_channels_reflected": 37.1, "program's_estimate_of_the_k_sum's_error_in_the_conductance_percent": 0.7}}, "clean_boundary's_specific_resistance_fOhm_m2": {"r²SCAN": 0.0979, "PBEsol": 0.0965, "LAK": 0.0996, "PBEsol+SOC": 0.138}, "added_resistance_fOhm_m2": {"r²SCAN": 0.167, "PBEsol": 0.162, "LAK": 0.18, "PBEsol+SOC": 0.187}, "added_as_percent_of_the_clean": {"r²SCAN": 171, "PBEsol": 168, "LAK": 181, "PBEsol+SOC": 136}, "agreement": "All 4 methods with a value have it raise the resistance, by 136% to 181%.", "in_r²SCAN": {"guest's_neighbours_within_1.25_times_its_shortest_bonds_A": {"Ir": [2.04, 2.04, 2.04, 2.06, 2.06, 2.06]}, "widening_over_the_clean_boundary_A": 0.29, "grains'_slide_from_the_start_A": 0.0, "largest_change_in_a_distance_under_3.5_A_from_the_start_A": 0.18, "guest's_Bader_charge_e": -0.66}, "notes_on_the_results": {"doubts": ["In r²SCAN and PBEsol and LAK and PBEsol+SOC this cell or the clean one lacks the second, refined self-consistent run, so their difference is less sure."]}}], "the_boundary": {"about": "In r²SCAN, for the clean boundary in the periodic bicrystal. A bond joins atoms within 3.28 Å. An atom is disturbed if its neighbours lie, as a root mean square, over a tenth of the shortest bond from their places in either grain. So small an energy is sensitive to the k-points. ", "lattice_constants_A": [3.845, 3.845, 3.845], "energy_J_m2": 0.236, "excess_volume_A3_per_A2": 0.0, "repeat's_area_A2": 6.4, "the_boundary's_plane_is": "a mirror", "disturbed_atoms_per_nm2": 15.6, "net_bonds_missing_per_nm2": 0.0, "shortest_distances_A": {"bicrystal": {"Ir–Ir": 2.71}, "bulk": {"Ir–Ir": 2.72}}}, "structure_at_5.21_guests_per_nm2": {"guest's_place_among_the_atoms_between_counted_from_0": 6, "repeat_in_the_plane_A": [[4.0782, -2.3546, 0.0], [4.0782, 2.3546, 0.0]], "lower_crystal": {"fills_the_heights_below_A": 5.505, "vectors_A": [[1.3594, -2.3546, 0.0], [2.7188, 0.0, 0.0], [1.3594, -0.7849, 2.2199]], "atoms_A": [["Ir", 3.398, 1.178, 6.615]]}, "atoms_between_A": [["Ir", 3.398, 1.179, 6.612], ["Ir", 2.039, -1.176, 6.612], ["Ir", 4.758, -1.176, 6.59], ["Ir", 2.086, 0.368, 8.836], ["Ir", 4.758, 0.448, 8.836], ["Ir", 7.43, 0.368, 8.836], ["C", 4.758, -1.175, 10.098], ["Ir", 6.163, -0.364, 11.334], ["Ir", 4.759, 1.913, 11.334], ["Ir", 3.355, -0.364, 11.334], ["Ir", 3.4, 1.18, 13.582], ["Ir", 2.04, -1.175, 13.582], ["Ir", 4.759, -1.175, 13.593], ["Ir", 6.123, -0.388, 15.801], ["Ir", 4.759, 1.959, 15.801], ["Ir", 3.395, -0.388, 15.801], ["Ir", 2.039, 0.395, 18.012], ["Ir", 4.759, 0.393, 18.012], ["Ir", 3.4, -1.96, 18.012], ["Ir", 4.758, -1.176, 20.238], ["Ir", 3.399, 1.179, 20.237], ["Ir", 2.04, -1.176, 20.237], ["Ir", 3.399, -0.391, 22.456], ["Ir", 0.68, -0.392, 22.456], ["Ir", 6.118, -0.391, 22.456]], "upper_crystal": {"fills_the_heights_above_A": 23.569, "vectors_A": [[-1.3594, 2.3546, 0.0], [-2.7188, 0.0, 0.0], [-1.3594, 0.7849, 2.2199]], "atoms_A": [["Ir", 0.68, 1.178, 20.239]]}}, "notes_on_the_results": {"doubts": ["In r²SCAN the guest hardly binds to this boundary, if at all, so it wouldn't gather there. Its site lies 3.3 Å from the plane, inside a grain."]}, "run_times": ["r²SCAN relaxation between two leads, in our DFT code, 2 runs (15 to 43 atoms): 10 to 174 s each on 16 vCPUs (AMD EPYC, Intel Xeon 6975P-C).", "r²SCAN relaxation of a bicrystal and its third vector, in our DFT code, 2 runs (144 to 145 atoms): 71 to 128 s each on 32 vCPUs (AMD EPYC, AMD EPYC 9755).", "r²SCAN relaxation between two leads, in our DFT code, 2 runs (76 to 181 atoms): 259 to 1,048 s each on 32 vCPUs (AMD EPYC 9755).", "r²SCAN transmission in our DFT code, in which at least one calculation stopped for want of memory: 1,628 s on 32 vCPUs (AMD EPYC 9755).", "r²SCAN transmission in our DFT code, 2 runs (116 to 277 atoms): 2,472 to 9,916 s each on 32 vCPUs (AMD EPYC, AMD EPYC 9755).", "PBEsol transmission in our DFT code, 2 runs (116 to 277 atoms): 1,724 to 12,585 s each on 32 vCPUs (AMD EPYC 9755, Intel Xeon).", "LAK transmission in our DFT code, in which at least one calculation stopped for want of memory: 537 s on 32 vCPUs (AMD EPYC 9755).", "LAK transmission in our DFT code, 2 runs (116 to 277 atoms): 2,637 to 12,745 s each on 32 vCPUs (AMD EPYC, AMD EPYC 9755).", "PBEsol+SOC transmission in our DFT code, 2 runs (116 to 277 atoms): 403 to 2,604 s each on one H100.", "r²SCAN transmission in our DFT code, 2 runs (23 to 67 atoms): 168 to 2,743 s each on 16 vCPUs (AMD EPYC 9755, Intel Xeon 6975P-C).", "PBEsol transmission in our DFT code, 2 runs (23 to 67 atoms): 94 to 2,395 s each on 16 vCPUs (Intel Xeon 6975P-C, Intel Xeon Platinum 8488C).", "LAK transmission in our DFT code, 2 runs (23 to 67 atoms): 182 to 1,743 s each on 16 vCPUs (Intel Xeon 6975P-C).", "PBEsol+SOC transmission in our DFT code, 2 runs (23 to 67 atoms): 303 to 12,292 s each on 32 vCPUs (AMD EPYC 9755, Intel Xeon).", "r²SCAN relaxation of a bicrystal and its third vector, in our DFT code, 4 runs (36 to 61 atoms): 13 to 282 s each on 16 vCPUs (AMD EPYC 9755, Intel Xeon 6975P-C, Intel Xeon Platinum 8488C)."]}